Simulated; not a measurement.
{"formula": "Ba2BiAmO6", "space_group": "C2/m", "property": "orbital make-up of the electronic states", "method": {"name": "r²SCAN, with Löwdin's projections of the states", "program": "our DFT code", "known_error": "In our tests on 61 crystals, our DFT code and VASP agreed within 0.05 eV on a centre and 1 point on a share nine times in ten, but another choice of orbitals often changes a share by 10 to 60% of itself, and typically moves a centre by 0.1 eV, or by 0.3 for an early metal's d and 0.7 for a metal's p."}, "notes": ["Our DFT code projects the states on free atoms' orbitals, made orthogonal by Löwdin's method, and our own script averages over energy, so counts and shares are approximate.", "A shell's centre is the mean energy of the middle 80% of its filled states, over all its element's atoms, and its marks are the means around their 10% and 90% points. Its count includes its share of the bonds, so a formally empty shell has one too.", "What a shell has below the lowest energy that is counted, as in the 2s bands of N, O and F, is left out, so its count can be short.", "Energies are from the valence-band top, and states are counted down to −12 eV, or −17 for Ba 5p and Bi 6s. A shell may have gaps between its marks, so its centre is a mean and needn't be a level. Weight in a distant band can pull a mark far out, and the centre too.", "In reality the 5f states of Am are much changed by spin–orbit coupling and by correlation, which are left out, so their figures are only a rough guide.", "The shares of the highest filled and the lowest empty state are means over any states that are degenerate with them. Those within 0.3 eV can differ, since a flatter band nearby can outweigh that state.", "The rest of the states lies in shells that aren't named, such as most elements' outer s, or in no orbital, as between the atoms. Most metals' empty p shells aren't projected on, so their neighbours' counts and shares take in part of that weight.", "The empty d shell of Ba is projected on for the shares, and not for the counts.", "The d shells of Ba and Am are wide enough to take in part of the neighbours' states, so their weight in the filled states can be too high.", "These states are calculated without spin–orbit coupling, which would split Ba 5p and Bi 6p.", "The remaining notes are on the crystal's structure and ground state.", "Nearly all the compounds of Am from which the hull is built are copies of like elements' compounds, so a missing competing phase is likelier than usual.", "A partly filled 5f shell has several states in r²SCAN, and a calculation can end in one that is up to 0.1 eV per atom above the lowest, with another gap and another ranking of the magnetic orders. An order of the 5f electrons can distort a crystal far more here than it really does: in our tests it strained a cubic one by 3.5%. In our tests against measurement, r²SCAN bound trivalent americium too weakly, by about 0.8 eV for each Am atom, and tetravalent by 0.4. So it can make americium divalent where it really isn't.", "The ground state's moments on americium are the spins alone, without the orbital moments that spin–orbit coupling brings. In trivalent americium, the usual kind, the orbital moment cancels the spin, so americium may really have no moment.", "r²SCAN puts the filled 5f levels of americium too high and the empty ones too low, so the real gap may be much wider than r²SCAN's, as it was by 1.5 to 2 eV in our tests of three dioxides.", "r²SCAN can choose the wrong magnetic order, or give one to a crystal that really has none."], "structure": {"cell": {"a": 10.697, "b": 6.17, "c": 6.234, "beta": 125.48}, "sites": [["Ba", "4i", 0.2498, 0, 0.7423], ["Bi", "2a", 0, 0, 0], ["Am", "2d", 0, 0.5, 0.5], ["O", "4i", 0.2593, 0, 0.1848], ["O", "8j", 0.0418, 0.2573, 0.3011]], "relaxed_in": "r²SCAN", "starting_structure": "a guess, made by putting other elements into another crystal's structure, with its cell estimated from like compounds, by learned potentials and a fit to DFT's volumes"}, "values": {"filled_shells": {"Ba 5p": {"electrons_per_atom": 5.9, "centre_eV": -11.83, "lower_mark_eV": -12.0, "upper_mark_eV": -11.3}, "Bi 6s": {"electrons_per_atom": 1.7, "centre_eV": -8.51, "lower_mark_eV": -11.0, "upper_mark_eV": -0.4}, "Bi 6p": {"electrons_per_atom": 1.3, "centre_eV": -4.39, "lower_mark_eV": -4.9, "upper_mark_eV": -2.9}, "Am 6d": {"electrons_per_atom": 1.6, "centre_eV": -3.53, "lower_mark_eV": -6.4, "upper_mark_eV": -2.7}, "Am 5f": {"electrons_per_atom": 5.9, "centre_eV": -1.3, "lower_mark_eV": -3.0, "upper_mark_eV": -0.4}, "O 2p": {"electrons_per_atom": 4.9, "centre_eV": -2.69, "lower_mark_eV": -4.4, "upper_mark_eV": -1.4}}, "shares_within_0.3_eV_of_the_valence_band_top_percent": {"O 2p": 44, "Am 5f": 36, "Bi 6s": 11, "Ba 5d": 1, "Am 6d": 1, "the rest": 6}, "shares_within_0.3_eV_of_the_conduction_band_bottom_percent": {"Am 5f": 61, "O 2p": 28, "Bi 6p": 3, "Bi 6s": 1, "Ba 5d": 1, "the rest": 5}, "shares_of_the_highest_filled_state_percent": {"O 2p": 57, "Bi 6s": 20, "Am 5f": 11, "Ba 5d": 2, "the rest": 10}, "shares_of_the_lowest_empty_state_percent": {"Am 5f": 65, "O 2p": 23, "Bi 6p": 6, "Ba 5d": 1, "the rest": 6}}, "ground_state": {"method": "r²SCAN", "program": "our DFT code", "energy_above_hull_meV_per_atom": 0, "magnetic_order": "antiferromagnetic"}, "notes_on_the_results": {"notes": ["The highest energy at which Ba 5p holds most of the states is −11.64 eV, and the next band begins 1.70 eV above that.", "The remaining notes are on the crystal's structure and ground state.", "The crystal's relaxation began in space group R-3 with 10 atoms in the primitive cell, and didn't keep that symmetry."]}, "run_times": {"this_property": ["Our DFT code, r²SCAN single point with density of states, 2 runs (20 atoms, 75 k-points, 726-point k-mesh for the density of states, spin-polarised): 5.9 to 8.1 min each on 16 vCPUs (Intel Xeon).", "Of these, the runs added for the analysis of the shells (methods run: r²SCAN) used 2.2 vCPU-hours.", "Of these, the runs added for the analysis of the band edges (methods run: r²SCAN) used 94 vCPU-minutes.", "A calculation may also rest on runs that weren't added for it."]}}